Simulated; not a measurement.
{"formula": "Ag8Se", "space_group": "I4/mmm", "property": "electric field gradients and quadrupole couplings", "method": {"name": "r²SCAN", "program": "dft", "known_error": "In our tests on 74 crystals, 83 quadrupole couplings of various elements lay typically 10% from the measured ones, and within 25% four times in five, though small ones can be far off."}, "notes": ["The gradients are for atoms at rest. Vzz is the tensor's principal value of largest size. A site's number counts its element's sites in the structure's order."], "caution": "Some of these results are doubtful; see the notes after them.", "values": {"sites": {"Ag1": {"Vzz_1e21_V_per_m2": 1.13, "asymmetry": 0.43, "Vzz_axis": "at right angles to c"}, "Ag2": {"Vzz_1e21_V_per_m2": -1.25, "asymmetry": 0.33, "Vzz_axis": "at right angles to c (towards a neighbouring Ag)"}, "Se": {"Vzz_1e21_V_per_m2": -7.37, "asymmetry": 0.0}}}, "structure": {"cell": {"a": 8.942, "c": 4.008}, "sites": [["Ag", "8h", 0.3298, 0.3298, 0], ["Ag", "8i", 0.3368, 0, 0], ["Se", "2a", 0, 0, 0]], "relaxed_in": "r²SCAN", "starting_structure": "a calculated one from the Alexandria database"}, "ground_state": {"method": "r²SCAN", "program": "dft", "energy_above_hull_meV_per_atom": 40, "magnetic_order": "none"}, "notes_on_the_results": {"notes": ["At Ag2, a coarser mesh of k-points changes the gradient by 5%.", "By Löwdin's projections, Ag1's d orbitals hold 9.89 electrons, and dxy + dx²−y² − (dxz + dyz)/2 − dz² is 0.00, with z along the axis of Vzz; Ag2's d orbitals hold 9.89 electrons, and dxy + dx²−y² − (dxz + dyz)/2 − dz² is 0.00, with z along the axis of Vzz. These counts move charge from anions to cations, so they compare only between sites with like neighbours, and to about 0.03 electron. A positive imbalance makes Vzz more positive, but uneven p orbitals, which aren't counted, often outweigh it.", "At Se, a coarser mesh of k-points may change the gradient by up to a quarter, or by 0.04 × 10²¹ V/m² where it is small."]}, "run_times": {"this_property": ["r²SCAN single point with electric field gradients (9 atoms, 2,560 k-points): 16 s on 16 vCPUs (AMD EPYC).", "r²SCAN single point with electric field gradients (9 atoms, 1,296 k-points): 23 s on 4 vCPUs (AMD EPYC).", "r²SCAN single point (9 atoms, 648 k-points): 27 s on 4 vCPUs (AMD EPYC).", "Together these used 7.6 vCPU-minutes."]}}